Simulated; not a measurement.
{"formula": "AgCu2SbS4", "space_group": "I-42m", "property": "surface energy and work function", "of": {"face": "(1 0 1)", "termination": "half a plane of Ag, with S at 0.59 Å beneath it as cut"}, "method": {"name": "r²SCAN on a slab", "program": "dft", "known_error": "In our r²SCAN tests, work functions were 0.2 eV too low on average and up to 0.7 (37 faces of 16 crystals), and five elements' mean surface energies within 21% of measurement; compounds' are untested."}, "notes": ["The surface stress is rough: in our test on one face of a metal, it went from 0.8 to 1.9 N/m with the mesh and the thickness.", "The cut leaves half of one plane on each side, and a face that ends in a whole plane can have very different values.", "The cut breaks 5.9 Ag–S (2.54 Å) and 5.9 Cu–S (2.30 Å) bonds per nm², for the two new faces together.", "The slab is bare and stoichiometric. A learned potential (PET-OMat) chose its cut and starting positions, from which r²SCAN relaxed it. A reconstruction may have been missed, and no other thickness was tried.", "The values leave out spin–orbit coupling.", "The remaining notes are on the crystal's structure and ground state.", "r²SCAN puts Cu's and Ag's filled d levels too high, so such a compound's gap is typically 0.6 to 1.1 eV too narrow, and can close."], "caution": "Some of these results are doubtful; see the notes after them.", "values": {"surface_energy_J_per_m2": 0.35, "work_function_eV": null, "tensile_surface_stress_averaged_over_directions_N_per_m": -0.5, "outer_atoms_move_out_from_slab_middle_A": {"Ag": -0.95}}, "structure": {"cell": {"a": 5.579, "c": 10.71}, "sites": [["Ag", "2a", 0, 0, 0], ["Cu", "4d", 0, 0.5, 0.25], ["Sb", "2b", 0, 0, 0.5], ["S", "8i", 0.2402, 0.2402, 0.3603]], "relaxed_in": "r²SCAN", "starting_structure": "a calculated one from the Alexandria database", "slab": {"atoms": 48, "thickness_A": 14.8, "surface_cell": {"a": 5.58, "b": 12.08, "gamma": 90.0}}}, "ground_state": {"method": "r²SCAN", "program": "dft", "energy_above_hull_meV_per_atom": 18, "magnetic_order": "none"}, "notes_on_the_results": {"notes": ["The crystal has next to no gap, but the slab has one of 0.39 eV, and its Fermi level is taken at the middle of that. So its levels are unreliable, and aren't given as values.", "Relaxing moves Ag atoms by up to 1.0 Å, so the values are of a face that has rearranged, and may no longer end as it was cut.", "The atoms of so soft a crystal can stay where the learned potential left them, with forces under the limit, so the outer atoms' moves are unsure."]}, "run_times": {"this_property": ["The learned potential PET-OMat, first guess at the structure, which DFT may not use (8 atoms): 8 s on 4 vCPUs (Intel Xeon).", "The learned potential PET-OMat, screening and relaxations of candidate slabs, 3 runs (at most 112 atoms): from 55 s (1 face) to 3.9 min (13 faces) on 16 vCPUs (Intel Xeon), summing to 5.8 min.", "r²SCAN relaxation in a fixed cell, 2 runs (48 atoms, 21 k-points, cell with vacuum, 5 steps): 71 to 85 s each on 16 vCPUs (AMD EPYC).", "r²SCAN relaxation in a fixed cell (24 atoms, 49 k-points, cell with vacuum, 4 steps): 52 s on 4 vCPUs (AMD EPYC 9R45).", "r²SCAN single point, 5 runs: from 88 s (8 atoms, 1,300 k-points) to 5.1 min (16 atoms, 700 k-points) on 4 vCPUs, summing to 15 min.", "r²SCAN single point (48 atoms, 50 k-points, cell with vacuum): 2.1 min on 16 vCPUs (AMD EPYC).", "r²SCAN single point with band energies (24 atoms, 100 k-points, bands at 28 k-points, cell with vacuum): 50 s on 16 vCPUs (Intel Xeon).", "r²SCAN single point with band energies (48 atoms, 50 k-points, bands at 18 k-points, cell with vacuum): 2.4 min on 16 vCPUs (AMD EPYC).", "Together these used 4.7 vCPU-hours.", "These runs were for 3 cuts of its faces together."]}}